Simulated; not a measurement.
{"property": "XPS core-level shifts at a defect", "host": "bixbyite In₂O₃", "formula": "In2O3", "space_group": "Ia-3", "defect": "Al on a site of In next to Hf on a site of In", "symbol": "Al_In–Hf_In(+1)", "charge": 1, "series": ["Core-level shifts of Al in bixbyite In₂O₃", "Core-level shifts of Hf in bixbyite In₂O₃", "Core-level shifts of the host's atoms around a guest on a site of In next to Hf on a site of In in bixbyite In₂O₃"], "method": "Every value is calculated by DFT, and not measured, in the plane-wave PAW program VASP 6.6.1. The cell has 160 sites, on a lattice from r²SCAN in our DFT code, with one mean-value k-point, a cutoff of 410 eV and the PAW files Al_GW, Hf_sv_GW, In_d and O. The start is the lowest state of this charge in an earlier search of many sites, shapes and spins, in r²SCAN and HSE06. Its relaxation is in the meta-GGA r²SCAN, as a closed shell. That state's bonds, charges and core levels are used to choose at most three atoms, within 5.5 Å of the defect. On that structure, r²SCAN, the screened hybrid HSE06 and the GGA PBEsol give each one's binding energy as the difference of two total energies (ΔSCF), without and with a whole core hole. Its electron leaves the cell, the valence electrons relax, and the atoms and the other core electrons are held. The hole has no spin, and there is no spin–orbit coupling. Such an energy holds a constant of the PAW file, so only its shift is given, from a reference in the same supercell. Our own code aligns each cell with the perfect one by its far atoms' core levels, and takes out the potential of a charged defect's images, as Kumagai and Oba's point charges (Phys. Rev. B 89, 195205) in the crystal's calculated static permittivity. Bader charges are from critic2, with the smooth valence density summed in the whole density's basins, so they can differ from all-electron ones. The warm-ups start from neutral atoms' density, which in a charged cell draws a harmless warning from VASP's mixer (BRMIX).", "definitions": "A positive shift is to a higher binding energy. It's that between two peaks of one sample, with one Fermi level, in the limit of few defects. A defect that moves the Fermi level also moves all the peaks together, which isn't counted. A charged defect's own potential is counted, with no screening by free carriers or by a nearby defect of the other sign. The initial-state part is from the Kohn–Sham core level in the ground state, and the screening part is the rest, which is negative where the electrons screen the hole better than at the reference. The final state is the one that an SCF with a closed shell reached, and there are no satellites, widths or intensities. Few atoms lie beside a dilute defect, so a shift doesn't show that its peak could be seen. A small v is a vacancy.", "lab_check": "This method missed its lab check, whose mark was a mean miss of 25%. On 36 shifts of a host's atom with one or two known bonds changed, r²SCAN's mean miss was 0.63 eV, or 56% of the measured shifts' mean size (59% in HSE06 and 52% in PBEsol). Of the 34 that were measured at 0.3 eV or more, it gave 33 the right sign and 1 almost no shift, but it gave the smaller shift of Si–H in silicon the wrong sign. All are lines of O, C, Si, Ge or As, so no metal's line was checked, and none was measured at a lone defect in a bulk crystal. They are of the same bond at a surface, at an interface or in a film, where its strain, screening and charge differ. Our shift was too large in 13 of the 14 where our defect was charged (mostly O–H), and too small in 15 of the 22 where it was neutral. On 6 shifts between two forms of a guest, mostly in heavily doped or implanted samples, r²SCAN's mean miss was 2.55 eV (89%), with every sign right. Most of that miss is from two shifts in SiO₂ between forms of opposite charge, which it made about 2.5 times too large.", "known_error": "In our tests in r²SCAN, a cell about twice as large moved 35 shifts at 16 charged defects by a mean 0.02 eV (1.5% of their mean size) and at most 0.08, and 12 shifts at 6 neutral ones by a mean 0.04 eV (6%) and at most 0.15, at a deep defect in silicon. A cutoff of 600 eV with harder PAW files for the light elements moved 20 shifts by a mean 0.01 eV (0.7%). Like atoms' core levels in the perfect cells differ by up to 0.04 eV, and mostly by under 0.01, so a shift of under 0.1 eV means little. Searching 61 defects again, with three times the random moves, found a lower state at 7 of their 183 stable charges (4%).", "notes": ["In our tests on a few gas molecules, the frozen core of this PAW file for Al put two Al 2p shifts a mean 0.15 eV (12%) off all-electron ΔSCF's in PySCF.", "In our tests on a few gas molecules, this PAW file for Hf, with its frozen core, made Hf 4f shifts from the HfO₂ molecule's line about 0.3 eV (19%) larger than all-electron ΔSCF's in PySCF."], "lines": [{"line": "Al 2p", "atom": "Al1", "which": "the defect's own Al", "neighbours_in_r²SCAN": "6 O at 1.97 to 2.05 Å", "Bader_charge_in_r²SCAN_e": 2.52, "against": "the line of Al_In(0) in the same crystal", "shift_eV": {"r²SCAN": 0.35, "HSE06": 0.36, "PBEsol": 0.34}, "agreement_between_methods": "The three methods agree on the sign. They span 0.02 eV, or 6% of their mean size.", "parts_in_r²SCAN_eV": {"initial_state": 0.34, "screening": 0.01}, "alignment_and_images_included_in_r²SCAN_eV": 0.27, "reference_sites_in_r²SCAN": [{"neighbours": "6 O at 1.98 to 1.99 Å", "Bader_charge_e": 2.52}]}, {"line": "Hf 4f", "atom": "Hf2", "which": "the defect's own Hf", "neighbours_in_r²SCAN": "6 O at 2.05 to 2.18 Å", "Bader_charge_in_r²SCAN_e": 2.62, "against": "the line of Hf_In(+1) in the same crystal", "shift_eV": {"r²SCAN": -0.02, "HSE06": -0.02, "PBEsol": -0.01}, "agreement_between_methods": "The three methods agree that it's within 0.1 eV of zero. They span 0.01 eV.", "parts_in_r²SCAN_eV": {"initial_state": -0.01, "screening": -0.01}, "alignment_and_images_included_in_r²SCAN_eV": -0.09, "reference_sites_in_r²SCAN": [{"neighbours": "6 O at 2.06 to 2.17 Å", "Bader_charge_e": 2.62}]}, {"line": "O 1s", "atom": "O8", "which": "the O whose bonds the defect changes most, or one of several such, which is on or near a site of its own, 2.0 Å from the nearest part of the defect", "neighbours_in_r²SCAN": "1 Al at 2.05 Å, 1 Hf at 2.07 Å and 2 In at 2.30 to 2.32 Å", "Bader_charge_in_r²SCAN_e": -1.4, "against": "the line of O in the perfect crystal", "shift_eV": {"r²SCAN": 0.41, "HSE06": 0.4, "PBEsol": 0.39}, "agreement_between_methods": "The three methods agree on the sign. They span 0.02 eV, or 5% of their mean size.", "parts_in_r²SCAN_eV": {"initial_state": 0.23, "screening": 0.18}, "alignment_and_images_included_in_r²SCAN_eV": 0.2, "reference_sites_in_r²SCAN": [{"neighbours": "4 In at 2.13 to 2.23 Å", "Bader_charge_e": -1.29}]}], "structure_in_r²SCAN": {"shape": "One Al lies on a 6-fold site of In, with 6 O at 1.97 to 2.05 Å. One Hf lies on a 6-fold site of In, with 6 O at 2.05 to 2.18 Å. Those two atoms are 3.81 Å apart. The site of In that holds Al is of kind 1 of 2, which has 6 O at 2.18 Å in the perfect crystal. The site of In that holds Hf is of kind 2 of 2, which has 6 O at 2.13 to 2.23 Å in the perfect crystal.", "largest_force_eV_per_Å": 0.02, "triplet_above_the_closed_shell_at_this_structure_and_k_point_eV": 2.35, "nearest_and_most_shifted_atoms": {"columns": "atom, x, y and z (Å from the defect's middle), Bader charge (e), and initial-state shift (eV; Al 2p, Hf 4f, In 3d and O 1s) from its own site in the perfect crystal, or for one of the defect's own atoms from its reference", "rows": ["Al1 1.434 -0.003 1.256 +2.52 +0.34", "Hf2 -1.434 0.003 -1.256 +2.62 -0.01", "O3 2.686 -0.805 2.542 -1.38 +0.03", "O4 2.687 1.277 0.431 -1.38 +0.10", "O5 2.239 -1.282 -0.014 -1.38 +0.06", "O6 0.604 1.299 2.489 -1.38 +0.12", "O7 0.125 -1.256 2.064 -1.37 +0.09", "O8 0.104 0.766 -0.096 -1.40 +0.23", "O9 0.043 -0.892 -2.369 -1.31 +0.39", "O10 -2.170 -1.271 0.214 -1.31 +0.50", "O11 -2.134 1.282 -2.760 -1.31 +0.44", "O12 -2.612 1.414 -0.115 -1.32 +0.39", "O13 -2.640 -1.382 -2.437 -1.32 +0.35", "In14 3.917 -2.133 1.222 +1.92 +0.24", "In15 1.459 -2.479 3.396 +1.92 +0.24", "In16 3.568 0.042 -1.235 +1.92 +0.29", "In17 -1.056 2.167 1.306 +1.92 +0.41", "In18 -3.657 0.021 1.264 +1.94 +0.47", "In19 -3.661 0.006 -3.836 +1.94 +0.42", "O20 0.005 3.685 0.289 -1.28 +0.42", "O21 -2.275 0.964 2.665 -1.28 +0.42"]}, "references": {"Al_In(0)": "One Al lies on a 6-fold site of In, with 6 O at 1.98 to 1.99 Å. The site of In that holds Al is of kind 1 of 2, which has 6 O at 2.18 Å in the perfect crystal.", "Hf_In(+1)": "One Hf lies on a 6-fold site of In, with 6 O at 2.06 to 2.17 Å. The site of In that holds Hf is of kind 2 of 2, which has 6 O at 2.13 to 2.23 Å in the perfect crystal."}, "primitive_cell_Å": ["5.0785 5.0785 5.0785", "5.0785 -5.0785 -5.0785", "-5.0785 5.0785 -5.0785"], "supercell_matrix": [[-1, 1, 0], [-1, -1, -2], [-1, -2, -1]], "nearest_image_Å": 14.4}, "run_times": ["r²SCAN relaxation in VASP, with core levels and a triplet's single point, 3 runs (160 atoms): 764 to 1,294 s each on 16 vCPUs (AMD EPYC, Intel Xeon).", "r²SCAN relaxation of the perfect cell in VASP, with core levels and Bader charges (160 atoms): 545 s on 16 vCPUs (AMD EPYC).", "r²SCAN single point in VASP, and its Bader charges in critic2, 4 runs (160 atoms): 366 to 965 s each on 16 vCPUs (AMD EPYC).", "r²SCAN single points without a core hole and with each, in VASP, from a semilocal warm-up, 4 runs (160 atoms): 545 to 1,838 s each on 16 vCPUs (AMD EPYC).", "HSE06 single point without a core hole, in VASP, from a semilocal warm-up, 4 runs (160 atoms): 1,614 to 2,681 s each on 16 vCPUs (AMD EPYC, Intel Xeon).", "HSE06 single point with a core hole, in VASP, from a semilocal warm-up, 6 runs (160 atoms): 1,923 to 3,024 s each on 16 vCPUs (AMD EPYC, Intel Xeon).", "PBEsol single points without a core hole and with each, in VASP, from a semilocal warm-up, 4 runs (160 atoms): 446 to 626 s each on 16 vCPUs (AMD EPYC).", "PBEsol single point without a core hole, in VASP, from a semilocal warm-up (160 atoms): 215 s on 16 vCPUs (AMD EPYC)."]}